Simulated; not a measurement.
{"material": "amorphous Hf₁₈Ti₇Te₇₅ oxide", "family": "optical oxide films and glasses", "design": {"base": "Te", "second": "Ti", "second_percent": 7, "third": "Hf", "third_percent": 18, "fourth": null, "fourth_percent": 0}, "nominal_atomic_percent": {"Hf": 6.0, "O": 66.67, "Te": 25.0, "Ti": 2.33}, "method": "One cell of this glass, which learned potentials quenched from the melt and DFT then relaxed. One cell's values scatter about the glass's. Springs kept the hot anions from pairing. So fast a quench leaves more disorder than a real glass has, and the composition may really crystallise or unmix. VASP then calculated the cells in r²SCAN+rVV10 at one k-point, without spin. A learned potential proposes how the ions follow a strain or a field, and directions in which it slides are pinned. That can leave one cell's modulus a fifth too high. The moduli are Voigt's averages, an upper bound. Neighbours are counted within 1.32 times the cation's usual distance to its three nearest anions, and their means are over the cations. The mean bond length averages each kind of bond's median. The formation energy is from the elements' crystals and molecules, with no correction. The electrons' responses are plain r²SCAN's. The spectrum is of independent electrons on a finer mesh, with the empty bands raised by HSE06's shift. Tauc's line is fitted where α is 30,000 to 200,000 per cm, and no gap is given where it ends well below the cells' lowest transitions. The index is at 633 nm, from ε∞ in a finite field, with that spectrum's dispersion.", "check_against_measurements": {"summary": "Against measurements on dense films and bulk glasses of oxides and oxynitrides, this method's mean error, and its root-mean-square error in a change, were: density 1% low and 5% (45 cases); Young's modulus 18% low and 21% (29 cases); index 1% high and 3% (34 cases); dielectric constant κ 3% low and 37% (76 cases); Tauc gap 13% low and 23% (31 cases, and 1 with no value). Over amorphous materials of all sorts, they were 1% high and 2% for 50 bond lengths, and 1% high and 13% for 53 coordination numbers. No formation energy or thermal conductivity was compared.", "properties": {"density": {"bar": "met", "least_change_taken_as_resolved": "12%"}, "Young's modulus": {"bar": "missed, with an error in a change of 21% (23% among films), against a bar of 11% and 64% for predicting no change", "least_change_taken_as_resolved": "26%"}, "refractive index": {"bar": "missed, with an error in a change of 4.1% among films, against a bar of 3.5% and 19% for predicting no change", "least_change_taken_as_resolved": "7%"}, "dielectric constant κ": {"bar": "missed, with an error in a change of 37% (45% among films), against a bar of 15% and 90% for predicting no change", "least_change_taken_as_resolved": "57%"}, "Tauc gap": {"bar": "missed, with an error in a change of 23%, against a bar of 9% and 39% for predicting no change", "least_change_taken_as_resolved": "26%"}, "mean bond length": {"bar": "missed, with an error in a change of 2.7% among films, against a bar of 2% and 22% for predicting no change", "least_change_taken_as_resolved": "4%"}, "mean coordination number": {"bar": "missed, with an error in a change of 13% (15% among films), against a bar of 10% and 69% for predicting no change", "least_change_taken_as_resolved": "17%"}}}, "atoms_in_the_cell": {"Hf": 6, "O": 66, "Te": 25, "Ti": 2}, "density_g_per_cm3": 5.893, "youngs_modulus_gpa": 58.929, "mean_coordination": 4.515, "mean_bond_length_angstrom": 1.992, "formation_energy_ev_per_atom": -1.719, "static_dielectric_constant": 18.833, "refractive_index": 2.127, "tauc_gap_ev": 3.85, "bulk_modulus_gpa": 41.241, "shear_modulus_gpa": 23.35, "electronic_dielectric_constant": 4.294, "hse06_gap_between_levels_at_gamma_ev": 3.735, "failures": [], "structure_from_the_learned_potential": {"cubic_cell_side_angstrom": 11.439, "positions_angstrom": {"Hf": [[3.633, 5.402, 3.707], [6.794, 10.621, 10.148], [1.973, 2.361, 9.841], [1.256, 9.211, 9.373], [4.503, 9.63, 8.27], [10.546, 0.816, 5.312]], "O": [[10.015, 0.724, 11.332], [10.588, 9.958, 9.838], [2.185, 6.481, 2.658], [2.485, 9.963, 7.717], [6.037, 1.398, 4.661], [5.392, 5.359, 6.632], [10.195, 7.64, 10.898], [11.437, 2.932, 10.246], [0.189, 8.552, 7.769], [3.962, 2.2, 10.849], [11.085, 8.427, 4.968], [2.527, 5.904, 5.42], [3.265, 9.023, 9.831], [2.108, 3.813, 4.142], [4.559, 7.972, 7.133], [2.086, 10.013, 4.896], [5.38, 4.241, 9.206], [5.697, 10.246, 0.549], [10.789, 10.621, 3.82], [1.589, 0.052, 9.871], [4.758, 6.958, 4.492], [8.235, 9.655, 11.099], [2.351, 4.381, 10.123], [9.947, 6.407, 8.395], [1.332, 5.373, 7.79], [7.919, 5.608, 1.716], [8.807, 7.934, 1.611], [8.089, 6.561, 4.215], [6.226, 7.389, 0.541], [1.517, 1.587, 0.425], [3.592, 1.435, 3.721], [9.945, 4.499, 0.209], [9.895, 2.128, 6.682], [5.68, 8.743, 9.894], [0.878, 4.065, 1.488], [1.162, 1.353, 4.96], [8.561, 2.511, 2.087], [6.965, 0.451, 2.407], [8.6, 0.959, 4.228], [3.405, 2.048, 8.35], [6.588, 1.059, 11.159], [5.881, 2.892, 2.039], [7.58, 3.801, 4.325], [8.296, 0.245, 9.165], [6.713, 9.899, 8.083], [10.788, 1.773, 3.37], [4.896, 10.935, 6.59], [3.487, 4.222, 1.818], [5.404, 5.699, 2.415], [0.191, 4.066, 5.897], [9.131, 7.997, 6.521], [0.92, 2.572, 7.982], [7.021, 6.509, 8.135], [3.953, 6.45, 10.904], [5.89, 2.768, 6.921], [8.229, 6.073, 10.486], [9.39, 10.663, 6.068], [10.994, 6.484, 1.724], [9.204, 4.994, 6.189], [7.034, 9.579, 5.362], [0.319, 11.295, 6.756], [4.913, 11.351, 9.41], [1.118, 9.523, 0.081], [1.449, 7.164, 9.767], [1.48, 11.062, 2.326], [4.757, 3.885, 4.517]], "Te": [[5.058, 1.941, 9.302], [4.575, 2.281, 5.467], [1.868, 2.078, 3.292], [9.894, 9.25, 0.383], [4.536, 8.246, 11.38], [1.252, 5.937, 1.121], [6.617, 4.446, 7.807], [8.427, 7.342, 9.124], [10.75, 3.564, 7.576], [9.158, 9.148, 4.952], [2.806, 5.968, 9.199], [9.091, 4.96, 4.331], [5.844, 7.175, 6.019], [5.151, 4.377, 1.01], [0.875, 9.523, 3.506], [6.996, 7.182, 2.315], [10.908, 7.146, 6.807], [10.144, 0.378, 9.496], [9.357, 0.832, 2.459], [6.811, 11.059, 6.515], [5.509, 0.589, 1.224], [2.135, 11.34, 6.369], [2.117, 11.159, 0.348], [10.951, 2.933, 0.614], [2.074, 4.315, 6.285]], "Ti": [[7.098, 2.317, 3.373], [9.352, 6.169, 0.593]]}}, "structure_relaxed_by_dft": {"cubic_cell_side_angstrom": 11.511, "positions_angstrom": {"Hf": [[3.65, 5.42, 3.743], [6.824, 10.676, 10.222], [1.959, 2.404, 9.883], [1.271, 9.272, 9.442], [4.522, 9.663, 8.331], [10.653, 0.808, 5.34]], "O": [[9.987, 0.866, 11.343], [10.654, 10.088, 9.957], [2.166, 6.439, 2.683], [2.496, 10.019, 7.766], [6.099, 1.438, 4.682], [5.433, 5.393, 6.673], [10.257, 7.709, 10.959], [0.016, 3.011, 10.33], [0.127, 8.651, 7.882], [3.917, 2.154, 10.88], [11.113, 8.491, 5.113], [2.563, 5.906, 5.46], [3.283, 9.092, 9.901], [2.132, 3.816, 4.183], [4.596, 8.007, 7.184], [2.12, 10.118, 4.965], [5.358, 4.243, 9.207], [5.76, 10.297, 0.575], [10.926, 10.685, 3.87], [1.656, 0.059, 9.893], [4.775, 6.978, 4.54], [8.285, 9.724, 11.166], [2.388, 4.425, 10.17], [9.978, 6.472, 8.431], [1.427, 5.419, 7.848], [7.962, 5.662, 1.696], [8.844, 7.966, 1.571], [8.115, 6.553, 4.242], [6.237, 7.423, 0.553], [1.46, 1.542, 0.393], [3.625, 1.465, 3.738], [9.938, 4.487, 0.217], [10.007, 2.162, 6.672], [5.691, 8.804, 9.977], [0.882, 4.094, 1.436], [1.191, 1.37, 4.985], [8.632, 2.496, 2.12], [7.021, 0.455, 2.405], [8.697, 0.927, 4.246], [3.388, 2.032, 8.385], [6.58, 1.047, 11.221], [5.943, 2.929, 2.065], [7.627, 3.804, 4.333], [8.315, 0.219, 9.212], [6.729, 9.947, 8.161], [10.869, 1.771, 3.392], [4.937, 10.983, 6.647], [3.547, 4.252, 1.844], [5.479, 5.728, 2.451], [0.219, 4.151, 5.961], [9.163, 8.063, 6.595], [0.907, 2.64, 8.027], [7.058, 6.517, 8.204], [3.972, 6.519, 10.988], [5.9, 2.805, 6.938], [8.289, 6.142, 10.545], [9.483, 10.738, 6.114], [11.067, 6.495, 1.672], [9.252, 4.957, 6.219], [7.103, 9.64, 5.456], [0.349, 11.398, 6.813], [4.932, 11.403, 9.464], [1.135, 9.646, 0.068], [1.494, 7.221, 9.792], [1.599, 11.106, 2.368], [4.767, 3.916, 4.561]], "Te": [[5.022, 1.913, 9.35], [4.622, 2.294, 5.477], [1.903, 2.105, 3.331], [9.923, 9.287, 0.392], [4.563, 8.288, 11.463], [1.263, 5.959, 1.118], [6.626, 4.441, 7.85], [8.458, 7.377, 9.148], [10.803, 3.607, 7.579], [9.233, 9.219, 5.031], [2.85, 6.011, 9.258], [9.125, 4.973, 4.37], [5.857, 7.191, 6.061], [5.219, 4.409, 1.065], [0.971, 9.673, 3.515], [7.046, 7.22, 2.308], [10.969, 7.271, 6.854], [10.152, 0.391, 9.553], [9.452, 0.839, 2.489], [6.841, 11.102, 6.599], [5.565, 0.556, 1.24], [2.162, 11.418, 6.449], [2.164, 11.259, 0.274], [11.001, 2.968, 0.604], [2.107, 4.347, 6.359]], "Ti": [[7.16, 2.322, 3.379], [9.406, 6.194, 0.565]]}}, "run_times": ["melt and quench on the learned potential PET-MAD-S 1.6, 6 runs (99 to 102 atoms): 8,235 to 8,719 s each on 4 vCPUs (AMD EPYC).", "r²SCAN+rVV10 relaxation in VASP, 6 runs (99 to 102 atoms): 413 to 1,241 s each on 16 vCPUs (AMD EPYC, Intel Xeon).", "r²SCAN response to a field in VASP, 4 runs (99 to 102 atoms): 848 to 2,284 s each on 16 vCPUs (AMD EPYC, Intel Xeon).", "r²SCAN+rVV10 force constants in VASP, 4 runs (99 to 102 atoms): 560 to 767 s each on 16 vCPUs (AMD EPYC).", "r²SCAN+rVV10 elastic constants in VASP, 6 runs (99 to 102 atoms): 886 to 2,101 s each on 16 vCPUs (AMD EPYC, Intel Xeon).", "HSE06 levels in VASP, 4 runs (99 to 102 atoms): 251 to 282 s each on 16 vCPUs (AMD EPYC, Intel Xeon).", "r²SCAN optical spectrum in VASP, 4 runs (99 to 102 atoms): 732 to 1,083 s each on 16 vCPUs (AMD EPYC, Intel Xeon)."]}